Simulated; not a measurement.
{"formula": "Ag2Au2Zn3", "space_group": "C2/m", "property": "orbital make-up of the electronic states", "method": {"name": "r²SCAN, with Löwdin's projections of the states", "program": "our DFT code", "known_error": "In our tests on 61 crystals, our DFT code and VASP agreed within 0.05 eV on a centre and 1 point on a share nine times in ten, but another choice of orbitals often changes a share by 10 to 60% of itself, and typically moves a centre by 0.1 eV, or by 0.3 for an early metal's d and 0.7 for a metal's p."}, "notes": ["Our DFT code projects the states on free atoms' orbitals, made orthogonal by Löwdin's method, and our own script averages over energy, so counts and shares are approximate.", "A shell's centre is the mean energy of the middle 80% of its filled states, over all its element's atoms, and its marks are the means around their 10% and 90% points. Its count includes its share of the bonds, so a formally empty shell has one too.", "In our tests against measurement (in arXiv:1505.05245 and arXiv:2007.11150), r²SCAN put the d states of Zn and Cd 1.6 to 3.2 eV too high.", "Energies are from the Fermi level, and states are counted down to −12 eV, or −17 for Zn 3d. A shell may have gaps between its marks, so its centre is a mean and needn't be a level. Weight in a distant band can pull a mark far out, and the centre too.", "Densities of states are of both spins, and are converged to about 5%, except beside narrow peaks and in dips. Those at the Fermi level are averaged over about 0.1 eV, so beside a steep edge they take in its tail.", "These states are calculated without spin–orbit coupling, which would split Au 5d."], "caution": "Some of these results are doubtful; see the notes after them.", "structure": {"cell": {"a": 9.106, "b": 3.945, "c": 6.282, "beta": 97.69}, "sites": [["Ag", "4i", 0.1405, 0, 0.4244], ["Au", "4i", 0.4225, 0, 0.249], ["Zn", "2a", 0, 0, 0], ["Zn", "4i", 0.2819, 0, 0.8455]], "relaxed_in": "r²SCAN", "starting_structure": "a calculated one from the Alexandria database"}, "values": {"filled_shells": {"Ag 4d": {"electrons_per_atom": 9.9, "centre_eV": -5.06, "lower_mark_eV": -6.5, "upper_mark_eV": -3.7}, "Au 5d": {"electrons_per_atom": 9.8, "centre_eV": -5.02, "lower_mark_eV": -6.9, "upper_mark_eV": -3.6}, "Zn 3d": {"electrons_per_atom": 10.0, "centre_eV": -7.85, "lower_mark_eV": -8.3, "upper_mark_eV": -7.0}}, "states_at_the_fermi_level_per_eV_per_atom": 0.26, "mean_states_per_eV_per_atom_in_ranges_from_the_fermi_level": {"−1.5 to 0 eV": 0.26, "−0.3 to 0 eV": 0.25, "0 to 0.3 eV": 0.26, "0 to 1.5 eV": 0.23}, "shares_at_the_fermi_level_percent": {"Au 5d": 7, "Ag 4d": 5, "Zn 3d": 1, "the rest": 88}, "states_at_the_fermi_level_per_eV_per_atom_of_its_element": {"Ag 4d": 0.041, "Au 5d": 0.059, "Zn 3d": 0.005}}, "ground_state": {"method": "r²SCAN", "program": "our DFT code", "energy_above_hull_meV_per_atom": 25, "magnetic_order": "none"}, "notes_on_the_results": {"notes": ["Within 1.5 eV of the Fermi level the density of states, per eV and atom and averaged over about 0.1 eV, is highest (0.29) at −0.95 eV. Within 1.5 eV of the Fermi level it is lowest (0.19) at +1.05 eV.", "The rest of the states lies in shells that aren't named, such as most elements' outer s, or in no orbital, as between the atoms. At the Fermi level it is so large that the named shells are a poor description. Most metals' empty p shells aren't projected on, so their neighbours' counts and shares take in part of that weight."]}, "run_times": {"this_property": ["Our DFT code, r²SCAN single point with density of states (7 atoms, 600 k-points, 3,564-point k-mesh for the density of states): 34 s on 16 vCPUs (AMD EPYC)."]}}